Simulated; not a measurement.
{"formula": "Ag6SiF12", "space_group": "R-3", "property": "surface energy and work function", "of": {"face": "(1 0 -1 1)", "termination": "F, with Ag at 0.10 Å, F at 0.21 Å and Ag at 0.78 Å beneath it as cut"}, "method": {"name": "r²SCAN on a slab", "program": "dft", "known_error": "In our r²SCAN tests on four faces of Fe and Ni, work functions were 0.25 to 1.0 eV too low, and Fe's mean surface energy matched measurement; other magnets' are untested."}, "notes": ["The slab was started in the crystal's magnetic order, and no other was tried at the face.", "The surface stress is rough: in our test on one face of a metal, it went from 0.8 to 1.9 N/m with the mesh and the thickness.", "The cut breaks 18.7 Ag–F (2.44 to 2.52 Å) bonds per nm², for the two new faces together.", "The slab is bare and stoichiometric. A learned potential (PET-OMat) chose its cut and starting positions, from which r²SCAN relaxed it. A reconstruction may have been missed, and no other thickness was tried.", "The remaining notes are on the crystal's structure and ground state.", "Without a U, r²SCAN can turn an insulating oxide or halide with moments into a metal.", "r²SCAN can give a metal moments that are too large, or that the real one lacks, and can choose the wrong order."], "caution": "Some of these results are doubtful; see the notes after them.", "structure": {"cell": {"a": 9.944, "c": 9.574}, "sites": [["Ag", "18f", 0.044, 0.2471, 0.6547], ["Si", "3a", 0, 0, 0], ["F", "18f", 0.0241, 0.2343, 0.3992], ["F", "18f", 0.0597, 0.1605, 0.8986]], "relaxed_in": "r²SCAN", "starting_structure": "a calculated one from the Open Quantum Materials Database", "slab": {"atoms": 38, "thickness_A": 12.8, "surface_cell": {"a": 6.57, "b": 6.57, "gamma": 98.4}}}, "values": {"surface_energy_J_per_m2": 0.34, "work_function_eV": 6.24, "tensile_surface_stress_averaged_over_directions_N_per_m": -0.1, "outer_atoms_move_out_from_slab_middle_A": {"F": -0.09}}, "ground_state": {"method": "r²SCAN", "program": "dft", "energy_above_hull_meV_per_atom": 9, "magnetic_order": "ferromagnetic", "kind_of_order_is_decided_in_this_method": false}, "notes_on_the_results": {"notes": ["The atoms of so soft a crystal can stay where the learned potential left them, with forces under the limit, so the outer atoms' moves are unsure.", "The remaining notes are on the crystal's structure and ground state.", "The magnetic order is undecided, since the lowest states are too close to rank with confidence.", "The ground state's Fermi level lies about 0.3 eV below a gap of about 1.7 eV, with 2 holes between them for every 19 atoms."]}, "run_times": {"this_property": ["The learned potential PET-OMat, first guess at the structure, which DFT may not use (19 atoms): 11 s on 4 vCPUs (Intel Xeon).", "The learned potential PET-OMat, screening and relaxations of candidate slabs, 4 runs: from 79 s (at most 96 atoms, 1 face) to 6.0 min (at most 96 atoms, 12 faces) on 16 vCPUs, summing to 13 min.", "r²SCAN relaxation in a fixed cell, 3 runs (spin-polarised, cell with vacuum): from 2.1 min (76 atoms, 16 k-points, 8 steps) to 8.3 min (57 atoms, 30 k-points, 9 steps) on 16 vCPUs (Intel Xeon), summing to 15 min.", "r²SCAN single point, 6 runs (spin-polarised): from 2.6 min (76 atoms, 36 k-points, cell with vacuum) to 7.2 min (57 atoms, 63 k-points, cell with vacuum) on 16 vCPUs (Intel Xeon), summing to 28 min.", "Together these used 15 vCPU-hours.", "These runs were for 3 cuts of its faces together."]}}